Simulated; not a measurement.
{"property": "formation energy and charge levels of a defect in a 2D semiconductor or insulator", "host": "monolayer phosphorene (black phosphorus)", "formula": "P", "defect": "Sn on a site of P", "symbol": "Sn_P", "series": ["Atoms on a site of P, in monolayer phosphorene, with what is put in changing", "Monolayers with Sn on the site of an atom, with the host changing"], "method": "Plane-wave PAW DFT in our DFT code, on a free-standing monolayer that repeats only in its plane, with no symmetry and no vibrations. r²SCAN+rVV10 made 102 rough relaxations in a cell of 48 sites at one k-point, from different sites, remade bonds, random moves and net spins, and from the lowest neutral shapes among 120 relaxations in the learned potential PET-MAD and in another. r²SCAN+rVV10 relaxed the lowest few at each charge in the main cell of 144 sites at Γ, and HSE06, which has no dispersion here, relaxed the lowest few of those, and each charge's shape at the next. r²SCAN+rVV10 also tried HSE06's lowest. rev-vdW-DF2 relaxed only r²SCAN+rVV10's lowest, or failing that HSE06's. Each of these three functionals has its own lattice, which is held. Forces were brought under 0.025 eV/Å. The charges from −2 to +2 were tried. The screened hybrid is a single point on HSE06's structure. It is r²SCAN with a share of exact exchange that follows the sheet's calculated screening, from 7% at short range to 100% at long range. Spin–orbit coupling is only in the values that name it, which are single points with any moment along the normal. Each listed charge's lowest state in the main cell was tested by our DFT code's search for lower electronic states. A charged cell is corrected to a lone defect by our own form of the dielectric-slab correction (after Komsa and others, Phys. Rev. X 4, 031044), with r²SCAN+rVV10's static polarisabilities and the far atoms' potentials.", "lab_check_and_known_error": "This kind missed its lab check for levels, sites and ionisation energies, and passed it for the type of doping. The levels were measured by tunnelling in Mo and W dichalcogenides on substrates, while these sheets are free, and are themselves uncertain by 0.1 to 0.35 eV. With spin–orbit shifts added, HSE06's one-electron levels missed 21 measured depths by 0.30 eV on average (14% of the gap, against a mark of 10%), mostly by being shallower, and ordered 87% of clearly different pairs rightly. Its charge transition levels missed 12 by 0.29 eV (15%), the screened hybrid's by 0.27 (14%), and both ordered only 55% rightly. HSE06 had the measured type of doping in 24 of 26 cases, and the site, shape or spin in 10 of 14, some of them measured on thicker crystals, and two hosts' ionisation energies missed by 3% on average. Before doubtful measurements were set aside those were 25 of 29, 10 of 15 and, for three hosts, 6%. No formation energy was checked against a measurement. In r²SCAN+rVV10, and mostly in Mo and W dichalcogenides, a cell about twice as large moved formation energies and levels by 0.02 eV on average (under 1% of the mean energy or gap), though a shallow carrier's can move by 0.2. In that functional VASP repeated 49 formation energies to 0.02 eV on average (0.7% of their mean size), and 99 levels to under 0.01 eV (0.3% of the gap). In 59 cases from across this kind, a search with three times the starts found an HSE06 state that was over 0.1 eV lower (4% of a typical gap) at 10 of 195 charges, by up to 0.85 eV, though at none in a Mo or W dichalcogenide.", "definitions": "A defect counts as named while its guests stay near their sites and no other atom leaves its own by most of a bond. Other defects of the same atoms, such as swaps, weren't searched in full. Charge transition levels are thermodynamic, between the lowest shapes and spins found at each charge, and include the weakly screened energy of charging a sheet in vacuum. Of the band gaps, only the screened hybrid's and G₀W₀'s have that energy too, so a level just beyond another method's edge (a negative depth) can be inside a free sheet's gap. The screened hybrid's depths can be a few tenths of an eV too large, as its gap is mostly wider than G₀W₀'s and lacks spin–orbit coupling. A substrate or a dielectric would narrow the gap, and make donors and acceptors shallower. A carrier spreads over the cell if its mean weight on the outer half of the atoms is over 60% of that on all. A charge that is only such a carrier isn't counted, and a method that doesn't hold a charge has no value for its levels. A defect that is positive at mid-gap acts as a donor, and one that is negative as an acceptor, while a neutral one may still be a deep trap. There two charges are given where a level lies within 0.1 eV, and a neutral defect's spread carrier counts as given up. The screening length is 2π times the in-plane polarisability. One-electron levels are Kohn–Sham eigenvalues above that method's valence band, aligned by the far atoms with no charge correction. They're among the ten bands on either side of the last filled one, less those that spread over the cell. Without spin or spin–orbit coupling each holds two electrons. HSE06's solid reservoirs have r²SCAN+rVV10's cells, which are scaled to its own minimum unless they hold layers, chains or molecules. In a limit that is rich in one of the host's elements, the monolayer sets the other's, and no further compound is considered. A method in which the monolayer is unstable against its elements has no such limits. Heights count from the bent sheet, and nearest atoms are in Å from the defect's middle, with z along the normal. Moments are Hirshfeld's. A small v is a vacancy.", "notes": ["Sn_P(+1) is counted, in r²SCAN+rVV10 and the runs that start from it, with another shape. There: One P lies 0.64 Å inwards and 0.85 Å sideways from a site of P, with 3 P at 2.20, 2.29 and 2.39 Å and 1 Sn at 2.61 Å. One Sn lies 1.26 Å outwards and 0.21 Å sideways from a site of P, with 2 P at 2.56 and 2.61 Å. From it, that site's other neighbours are 1 P at 3.66 Å. Those two sites are 2.20 Å apart, in one plane of atoms. The sheet bends by 0.4 Å across the cell.", "At the charge +2, r²SCAN+rVV10 didn't hold a further hole at the defect.", "At the charge -2, r²SCAN+rVV10 didn't hold a further electron at the defect.", "In the screened hybrid the charge +1 is stable over less than 0.15 eV, which is within the method's error."], "host_values": {"lattice_constants_Å": {"HSE06": [3.284, 4.583], "r²SCAN+rVV10": [3.288, 4.587], "rev-vdW-DF2": [3.309, 4.541]}, "bonds_in_HSE06_Å": {"P–P": [2.2, 2.23]}, "band_gap_eV": {"HSE06": 1.6, "screened hybrid": 2.15, "r²SCAN+rVV10": 1.03, "rev-vdW-DF2": 0.78, "r²SCAN+rVV10 with spin–orbit coupling": 1.03, "G₀W₀ from r²SCAN, on HSE06's structure": 2.18}, "valence_band_from_the_vacuum_eV": {"HSE06": -5.46, "screened hybrid": -5.76, "r²SCAN+rVV10": -5.2, "rev-vdW-DF2": -5.16, "r²SCAN+rVV10 with spin–orbit coupling": -5.2}, "static_screening_length_in_r²SCAN+rVV10_Å": 32.4}, "formation_energy_when_neutral_eV": {"caution": "Some of these results are doubtful; see the notes after them.", "from α-Sn and black P": {"HSE06": 1.17, "r²SCAN+rVV10": 1.0, "rev-vdW-DF2": 0.82}, "with P from the monolayer itself": {"HSE06": 1.18, "r²SCAN+rVV10": 1.09, "rev-vdW-DF2": 0.92}, "notes_on_the_results": {"caution": ["The defect overlaps its images, so this value depends on the cell's size. In r²SCAN+rVV10 it moves by +0.13 eV from Γ to the zone's boundary."]}}, "charge_with_the_Fermi_level_at_mid_gap": {"HSE06": "0 or -1", "screened hybrid": "0 or -1", "r²SCAN+rVV10": "0 or -1", "rev-vdW-DF2": "0"}, "charges_stable_within_the_gap": {"HSE06": [0, -1], "screened hybrid": [1, 0, -1]}, "charge_transition_levels": [{"transition": "(+1/0)", "caution": "Some of these results are doubtful; see the notes after them.", "from_the_vacuum_eV": {"HSE06": -5.67, "screened hybrid": -5.71, "r²SCAN+rVV10": -6.08, "rev-vdW-DF2": -5.91, "r²SCAN+rVV10 with spin–orbit coupling": -6.08}, "above_the_valence_band_eV": {"HSE06": -0.22, "screened hybrid": 0.05, "r²SCAN+rVV10": -0.88, "rev-vdW-DF2": -0.75, "r²SCAN+rVV10 with spin–orbit coupling": -0.89}, "below_the_conduction_band_eV": {"HSE06": 1.81, "screened hybrid": 2.1, "r²SCAN+rVV10": 1.92, "rev-vdW-DF2": 1.54, "r²SCAN+rVV10 with spin–orbit coupling": 1.92}, "notes_on_the_results": {"caution": ["At the charge +1, r²SCAN+rVV10 has another shape or spin than HSE06, and rev-vdW-DF2 starts from that. At the charge +1 the carrier is lower when spread over the cell in r²SCAN+rVV10, where a higher state that holds it is counted. At the charge +1 the same atoms were 0.2 eV lower as another defect, in r²SCAN+rVV10's rough search, though against the neutral state the counted one then gained most of that in the main cell."]}}, {"transition": "(0/-1)", "caution": "Some of these results are doubtful; see the notes after them.", "from_the_vacuum_eV": {"HSE06": -4.72, "screened hybrid": -4.73, "r²SCAN+rVV10": -4.66, "rev-vdW-DF2": -4.65, "r²SCAN+rVV10 with spin–orbit coupling": -4.66}, "above_the_valence_band_eV": {"HSE06": 0.74, "screened hybrid": 1.03, "r²SCAN+rVV10": 0.54, "rev-vdW-DF2": 0.5, "r²SCAN+rVV10 with spin–orbit coupling": 0.54}, "below_the_conduction_band_eV": {"HSE06": 0.86, "screened hybrid": 1.12, "r²SCAN+rVV10": 0.49, "rev-vdW-DF2": 0.28, "r²SCAN+rVV10 with spin–orbit coupling": 0.49}, "notes_on_the_results": {"caution": ["The defect overlaps its images, so this value depends on the cell's size. In r²SCAN+rVV10 it moves by -0.15 eV from Γ to the zone's boundary."]}}], "agreement_of_the_methods": "HSE06, r²SCAN+rVV10 and rev-vdW-DF2 agree on the sign of the formation energy from the elements, and span 0.35 eV, or 30% of the largest. HSE06, screened hybrid, r²SCAN+rVV10 and rev-vdW-DF2 agree on its charge at mid-gap, though a level lies close to there. From the vacuum, the 4 functionals' (+1/0) levels span 0.41 eV, or 26% of HSE06's gap. From the vacuum, the 4 functionals' (0/-1) levels span 0.08 eV, or 5% of HSE06's gap.", "states": [{"charge": 1, "method": "HSE06", "net_spin_μB": 0, "structure": "One Sn lies 0.33 Å sideways from a site of P, with 3 P at 2.52 (×2) and 2.54 Å. The sheet bends by 0.5 Å across the cell.", "Bader_charges_e": ["Sn +0.94"], "one_electron_levels_in_the_gap_eV": {"HSE06": ["0.42: empty, 76% on P, 24% on Sn"], "r²SCAN+rVV10 with spin–orbit coupling": ["0.63 (×2): empty", "0.91 (×2): empty", "1.02 (×2): empty"]}, "charge_correction_eV": 0.59, "nearest_atoms": ["Sn 0.00 0.00 0.74", "P 1.86 1.65 1.13", "P -1.86 1.65 1.13", "P 0.00 -0.63 -1.72", "P 1.63 -2.63 0.50", "P -1.63 -2.63 0.50", "P 1.64 2.57 -0.92", "P -1.64 2.57 -0.92"], "next_states_found": [{"higher_by_eV": {"HSE06": 0.33}, "net_spin_μB": 0, "structure": "One P lies 0.67 Å inwards and 0.87 Å sideways from a site of P, with 3 P at 2.20, 2.27 and 2.35 Å and 1 Sn at 2.62 Å. One Sn lies 1.26 Å outwards and 0.19 Å sideways from a site of P, with 2 P at 2.56 and 2.62 Å. From it, that site's other neighbours are 1 P at 3.66 Å. Those two sites are 2.21 Å apart, in one plane of atoms. The sheet bends by 0.4 Å across the cell."}]}, {"charge": 0, "method": "HSE06", "net_spin_μB": 1, "structure": "One Sn lies 0.25 Å outwards and 0.23 Å sideways from a site of P, with 3 P at 2.54 (×2) and 2.57 Å. The sheet bends by 0.3 Å across the cell.", "largest_moments_μB": ["Sn 0.37", "P 0.10", "P 0.06", "P 0.06"], "Bader_charges_e": ["Sn +0.82"], "one_electron_levels_in_the_gap_eV": {"HSE06": ["0.63: down, empty, 69% on P, 31% on Sn"], "r²SCAN+rVV10 with spin–orbit coupling": ["0.17: empty"]}, "nearest_atoms": ["Sn 0.00 0.00 1.26", "P 1.86 1.73 1.26", "P -1.86 1.73 1.26", "P 0.00 -0.69 -1.22", "P 1.66 -2.87 0.83", "P -1.66 -2.87 0.83", "P 1.66 2.49 -0.82", "P -1.66 2.49 -0.82", "P 3.39 0.20 1.00", "P -3.39 0.20 1.00"]}, {"charge": -1, "method": "HSE06", "net_spin_μB": 0, "structure": "One Sn lies 0.64 Å outwards and 0.21 Å sideways from a site of P, with 3 P at 2.60 (×2) and 2.65 Å. The sheet bends by 0.2 Å across the cell.", "Bader_charges_e": ["Sn +0.70"], "one_electron_levels_in_the_gap_eV": {"HSE06": ["0.28: filled, 88% on P, 13% on Sn"], "r²SCAN+rVV10 with spin–orbit coupling": ["0.23 (×2): filled"]}, "charge_correction_eV": 0.6, "nearest_atoms": ["Sn 0.00 0.00 1.85", "P 0.00 -0.64 -0.73", "P 1.82 1.79 1.35", "P -1.82 1.79 1.35", "P 1.66 2.47 -0.75", "P -1.66 2.47 -0.75", "P 3.36 0.25 1.18", "P -3.36 0.25 1.18"]}], "lowest_neutral_shapes_of_the_search": [{"method": "r²SCAN+rVV10, roughly, in the small cell", "above_the_lowest_eV": 0.0, "net_spin_μB": 1, "structure": "One Sn lies 0.28 Å outwards and 0.19 Å sideways from a site of P, with 3 P at 2.53 (×2) and 2.59 Å."}, {"method": "r²SCAN+rVV10, roughly, in the small cell", "above_the_lowest_eV": 0.69, "net_spin_μB": 1, "structure": "One P lies 1.32 Å outwards and 1.02 Å sideways from a site of P, with 1 P at 2.14 Å and 1 Sn at 2.45 Å. From it, that site's other neighbours are 1 P at 4.21 Å. One Sn lies 0.57 Å inwards and 0.90 Å sideways from a site of P, with 4 P at 2.45, 2.50, 2.55 and 2.61 Å. Those two sites are 2.20 Å apart, in one plane of atoms. The sheet bends by 0.2 Å across the cell."}, {"method": "r²SCAN+rVV10, roughly, in the small cell", "above_the_lowest_eV": 0.78, "net_spin_μB": 1, "structure": "One P lies 0.66 Å inwards and 0.86 Å sideways from a site of P, with 3 P at 2.20, 2.28 and 2.41 Å and 1 Sn at 2.56 Å. One Sn lies 1.55 Å outwards and 1.15 Å sideways from a site of P, with 2 P at 2.56 and 2.59 Å. From it, that site's other neighbours are 1 P at 4.33 Å. Those two sites are 2.20 Å apart, in one plane of atoms. The sheet bends by 0.3 Å across the cell."}, {"method": "r²SCAN+rVV10, roughly, in the small cell", "above_the_lowest_eV": 1.03, "net_spin_μB": 1, "structure": "One P lies 0.28 Å outwards and 1.18 Å sideways from a site of P, with 2 P at 2.23 and 2.26 Å and 1 Sn at 2.65 Å. From it, that site's other neighbours are 1 P at 3.63 Å. One Sn lies 0.78 Å outwards and 0.99 Å sideways from a site of P, with 3 P at 2.65 and 2.70 (×2) Å. From it, that site's other neighbours are 1 P at 3.63 Å. Those two sites are 2.20 Å apart, in one plane of atoms. The sheet bends by 0.2 Å across the cell."}], "run_times": ["r²SCAN+rVV10 single point in our DFT code (48 atoms): 12 s on 4 vCPUs (AMD EPYC).", "r²SCAN+rVV10 rough relaxations of the search, up to eight in turn, in our DFT code, 21 runs (48 atoms): 44 to 2,464 s each on 4 vCPUs (AMD EPYC, Intel Xeon).", "relaxations with a learned potential, and not DFT (48 atoms): 11 s on one shared H100.", "relaxations with the learned potential PET-MAD, and not DFT (48 atoms): 134 s on 16 vCPUs (Intel Xeon).", "r²SCAN+rVV10 single point in our DFT code, 5 runs (144 atoms): 32 to 236 s each on 16 vCPUs (AMD EPYC, Intel Xeon).", "r²SCAN+rVV10 relaxation in our DFT code, 12 runs (144 atoms): 122 to 493 s each on 16 vCPUs (AMD EPYC, Intel Xeon).", "HSE06 single point in our DFT code (144 atoms): 13 s on one H200.", "HSE06 relaxation in our DFT code, 8 runs (144 atoms): 17 to 38 s each on one H100.", "HSE06 search for a lower electronic state in our DFT code, 3 runs (144 atoms): 26 to 44 s each on one H100.", "r²SCAN+rVV10 search for a lower electronic state in our DFT code, 3 runs (144 atoms): 119 to 717 s each on 16 vCPUs (AMD EPYC, Intel Xeon).", "screened hybrid single point in our DFT code (144 atoms): 35 s on one H200.", "screened hybrid single point with a search for a lower electronic state in our DFT code, 3 runs (144 atoms): 40 to 81 s each on one H100.", "rev-vdW-DF2 single point in our DFT code (144 atoms): 20 s on 16 vCPUs (AMD EPYC).", "rev-vdW-DF2 relaxation with a search for a lower electronic state in our DFT code, 3 runs (144 atoms): 138 to 467 s each on 16 vCPUs (AMD EPYC, Intel Xeon).", "r²SCAN+rVV10 spin–orbit single point in our DFT code (144 atoms): 10 s on one H100.", "r²SCAN+rVV10 spin–orbit single point with a search for a lower electronic state in our DFT code, 3 runs (144 atoms): 11 to 32 s each on one H100."]}